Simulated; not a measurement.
{"film": "Pt", "face": "Pt(111)", "precursor": "Pt(CH3)3Cp", "co_reactants": ["O2"], "abbreviations": {"CpH": "cyclopentadiene, C5H6", "Cp": "cyclopentadienyl, C5H5"}, "about": "A calculated cycle of thermal atomic layer deposition (ALD), in growth on one face of the film itself, so it says nothing of nucleation on another material. Its values are calculated, and use a measurement only where they say so. The precursor and the process may never have been tried, and volatility wasn't calculated. * marks an adsorbed species, (g) a gas and (s) a solid. Formulas show which atoms are joined, and no multiple bonds.", "caveat": "In rev-vdW-DF2's tests of this slab with Cl, CO and an adatom, a finer k-mesh than the energies' moved an energy of adsorption by up to 0.02 eV (1.5%), a wider cell (where the site was the same) by 0.03 eV (1.7%), and more held layers by 0.04 eV (2.7%), where the percentages are of those energies' mean size.", "series": ["Thermal ALD on Pt(111) with O2, in which the metal's precursor changes", "Thermal ALD on Pt(111) from Pt(CH3)3Cp, in which the co-reactant changes", "Thermal ALD from Pt(CH3)3Cp and O2, in which the film or its face changes"], "conditions": "Pt(CH3)3Cp at 10 Pa for 2 s, then O2 at 100 Pa for 10 s, each followed by 5 s in vacuum.", "method": {"slab": "The slab was cut from the crystal at rev-vdW-DF2's lattice (a = 3.954 Å), and is 6.8 Å thick, with its lowest 50% of atoms held.", "dft": "Plane-wave PAW DFT in our DFT code. Each adsorbed fragment and each step was calculated alone on a slab about 11 to 14 Å wide. Learned potentials proposed poses and paths, and rev-vdW-DF2 gave the structures and the adsorbates' harmonic vibrations. r²SCAN+rVV10, optB88-vdW and RPBE are single points on those. optB88-vdW is close kin to rev-vdW-DF2, so their agreement shows little. RPBE has no dispersion, and can leave a molecule unbound on those structures, which acts as a false barrier to its landing, so its kinetics means little for bulky precursors.", "network": "The steps were listed by rule: the loss of each ligand, the scissions of small fragments, chosen transfers of H and of ligands, and the ways to volatile products. A step outside that list may be faster. A metal complex or silane that any of our cycles doses is taken only in the pose in which it lands, even where a step makes it on the face. Some have a form that is lower by 0.2 to about 2 eV, so such a step can be far too slow. A larger ligand breaks down only by the one or two routes that a rough search with the learned potential PET-MAD found easiest, and takes H in one order. That choice matters: for one Ru precursor, adding other cycles' carbon fragments cut the growth 7 to 600 times, and the precursor's own deposition thousands of times.", "rates": "Harmonic transition-state theory, on the adsorbates' own modes less a saddle's lowest, with those under 50 cm⁻¹ raised to that, and ideal gases with their full entropy. There's no tunnelling, and equivalent paths count once. Diffusion and a molecule's landing in its adsorbed state are assumed to have no barrier. An atom joins or leaves a solid, with no barrier, as a bare adatom. On a flat face a lone one usually lies well above the solid, so the last ligand may leave more easily at a real step or island. A metal atom can also do so with one of the face's O, as at a kink, and in a further run with one halogen. Either can give etching, which may or may not be real. Where DFT's layers of a compound film's own elements, or of Al or Zn, gather into islands, atoms also pass straight between those and the solids, which can speed etching as well as growth, though a step's values are a lone adatom's. Other atoms first have to leave theirs.", "simulation": "Our own mean-field rate equations, with 15 sites a nm² and nothing fitted to measurements, ran from the clean face for up to 100 cycles. Residues can go on building up for thousands, so even a growth that isn't marked as still changing may later fall, or stop. By-products never return, one with a metal, Si or B but no C or H leaves no faster than its vapour pressure in that functional allows (where it isn't also a reactant, and the calculated solids and 100 Pa of O2 can make it up; RPBE's is often many powers of ten above the others', and can give false etching), and the face keeps its structure. In a cycle, residues stay on top and block the face, and a solid that their chemical potentials favour is only noted. The precursor was also run by itself, on the steps that all its cycles on this face share, and once more with its metal's carbides, nitrides, oxides and phosphides free to grow and one atomic layer of the film within reach. Any carbon of its own can also become graphite, with no barrier, in a third such run, and in no other. In those three its own O, and its N except on a nitride, are crowded as its other fragments are. No other solid has a surface of its own, so the model can miss the growth of an oxide that ends a real window. The cycles ended sooner only where they repeated exactly, or were very slow to integrate. Any others are marked as still changing if their deposit varied by over 5% plus 0.005 atoms a nm² in the last 30, unless they swing. A swing's mean can depend on the time steps. Bare foreign adatoms that are under 1e-20 a site name no solid, unless the face also holds islands of them, or bare carbon chains.", "crowding": "A fragment's binding weakens as in DFT's layers of it, or of one with the same two or more atoms other than H, and steeply beyond the densest, which a small cell can make too sharp for a large ligand. Any other, and NH3, is raised by the layer's spreading pressure times its van der Waals footprint, and if it's volatile by at most its binding. Any attraction in DFT's layers is left out, unless single atoms gather into islands. A gas with a calculated vapour pressure counts as volatile above 1e-4 Pa, a sharp switch that can itself start or stop the growth. Only this cycle's own layers lend their curves, so another cycle on this face may crowd the same fragment differently. A molecule that may lie on top of the layer takes almost no room, so one that evaporates slowly can pile up past a layer. A metal complex's saddle is raised as its reactants are, and any other by the mean of its two sides. There are no hydrogen bonds between unlike species, so NH3 and H2O are hindered too much. In 5678 of our rev-vdW-DF2 calculations of a fragment or a saddle in a layer of another, made after this rule was chosen, the mean rise was 0.52 eV, and 0.80 eV by this rule, whose mean error was 0.50 eV (77% of the rises' mean size). 40% of those layers were of O, CO, Cl or F, and 75% on pure metals. A full layer can jam, since a step's products need their whole size in it, which can give a false lack of growth. Growth can be very sensitive to those sizes: making one residue 7% smaller cut one cycle's a hundredfold, and giving fragments that differ only in H their own sizes, in place of one, moved some onsets by over 200 K, in several functionals alike. The model also assumes that H crowds only H, that bare metal atoms crowd only each other, that a co-reactant's own O, N, halogen, Si, B, Al or Zn species crowd only each other (but for O beside a halide or oxide precursor), and that all the rest crowd each other. In DFT's layers those groups do crowd each other. The assumption stands in for a real layer's defects and for reactions on top of it, so the groups' amounts can add up to more than a real face holds. One further run has a single group. Where a layer was calculated in two cells, and its lone fragment binds more strongly in the wider one than in the narrower, that gain is left out, as is any smaller repulsion."}, "checks_against_measurements": ["This model missed our pass mark against published processes (70% of each outcome right, and temperatures within 50 K, better than guessing their median and 75% in order). So did an earlier version, whose cases guided its changes. It ran at its own doses, on flat faces, and is fitted to no case, but wasn't built blind to any. Growth counted, self-limited or not, at any temperature that the paper tried, unless one foreign solid stayed favoured. The figures are rev-vdW-DF2's. Its new cases are too few for a pass. Of 6 processes that grew the metal, it grew it in 3, but all of those are just old cases with one more dose. In 6 that grew an oxide or a nitride, it grew no metal, but nothing else either. For 7 precursors, its temperatures of decomposition were a mean 219 K from the published ones (42% of the absolute temperature; +162 K with its sign), or 120 K (23%; +40 K) if their carbon can become graphite, against 85 K for guessing their median. Many of the published ones are only upper bounds, and one is disputed. On the old cases, which are no test of the changes, it grew the metal in 19 of the 24 that did (RPBE in 4, and rev-vdW-DF2 in 2 if every adsorbate crowds every other), and wrongly in 3 of the 11 that didn't. It was off by 78 K (16%; +58 K) in 18 lowest reported temperatures of growth, against 47 K for guessing, and by 267 K (50%; +255 K) in 8 of decomposition, or 126 K (24%; +37 K) with graphite, against 86 K. Temperatures outside 50 to 650 °C count as those ends, and without graphite 9 of the 15 precursors didn't decompose below 650 °C. Most of the processes that grew the metal burn the ligands of Ru, Rh or Ir, and none confirms the model's growth from a chloride, or of a silicide or an aluminide.", "The model also missed our pass mark on published processes for Co, Cu, Ni, Pt, W and four nitrides, with no silicide or aluminide among them. They were listed beforehand, but the model was then changed after runs on closely related cycles, and a few weren't calculated. In rev-vdW-DF2 it grew the metal in 13 of 15 that did (7 if every adsorbate crowds every other, and 4 in RPBE), though two of those were only a Cu precursor's own decomposition. The count stayed at 13 until more of nitrogen's steps were added, which made it 14, but that came after these results had been seen, so the gain is no test. It grew the metal in just 2 of 12 more that had been set aside as poorer tests. It grew a conducting nitride in 2 of 10 that did, and only from 450 °C. Of 28 that gave an oxide, another nitride or nothing, it wrongly grew the conductor in 11 (4 with that crowding), and nothing in 14. With O₂ or O₃ as the only co-reactant, all 12 processes of Co, Cu, Ni and W really gave oxides, but it gave the metal in 7. It was off by a mean 122 K (23% of the absolute temperature; +89 K with its sign) in 11 lowest reported temperatures of growth, most of all on the nitrides, against 79 K for guessing their median. In 11 temperatures of decomposition, many only bounds and none on Cu or Ni, it was off by 264 K (51%; +264 K), or 135 K (26%; +84 K) with graphite, against 66 K. Those figures count as 650 °C the 2 that didn't grow below that, and the 7 that didn't decompose (1 with graphite).", "Against the tabulated enthalpies of 26 whole reactions of 12 precursors (halides, carbonyls and RuO₄), for each molecule of precursor, the mean absolute error was 1.57 eV (47% of the mean size) in rev-vdW-DF2, 1.59 (47%) in r²SCAN+rVV10, 1.94 (57%) in optB88-vdW and 1.76 (52%) in RPBE. Every one was too far uphill in every method, so the methods' spread doesn't show this error. VASP repeated three of them in all but RPBE, and was a further 0.05 to 0.36 eV uphill (2% to 13% of the error). In rev-vdW-DF2, 93 differences between them of over 0.3 eV (5.1 on average) were 15% off, and 95% had the right sign. So rev-vdW-DF2 missed our pass mark (0.5 eV and 15%). For 3 that burn two precursors' ligands, the mean absolute error was 5.53 eV (8.9% of the mean size) in rev-vdW-DF2, 4.46 (7.1%) in r²SCAN+rVV10, 5.67 (9.1%) in optB88-vdW and 4.88 (7.8%) in RPBE. So rev-vdW-DF2 missed our pass mark (the same).", "Against 15 barriers of small molecules on Ru, Rh, Ir and NiAl, derived from measurements (three are those of functionals that match molecular beams, one of them RPBE), the mean absolute error was 0.41 eV (46% of the mean size) in rev-vdW-DF2, 0.50 (55%) in r²SCAN+rVV10, 0.35 (39%) in optB88-vdW and 0.16 (18%) in RPBE. On average rev-vdW-DF2 put the 7 from the gas 0.56 eV (77%) too low, the 5 splittings on the surface 0.29 eV (31%) too low and the 3 recombinations 0.28 eV (22%) too high. In rev-vdW-DF2, 29 differences between them of over 0.2 eV (0.87 on average) were 58% off, and 86% had the right sign. So rev-vdW-DF2 missed our pass mark (0.2 eV and 25%, with differences under 50% off and 85% right in sign). RPBE met it. Trends between faces are barely tested. No measured case had a halogen, a precursor or a large ligand, or was on Mo or a silicide.", "Against 9 binding energies of H, O and small molecules on Ru, Rh and Ir, derived from measurements, the mean absolute error was 0.33 eV (29% of the mean size) in rev-vdW-DF2, 0.49 (43%) in r²SCAN+rVV10, 0.33 (29%) in optB88-vdW and 0.29 (25%) in RPBE. In rev-vdW-DF2, all of them were too strong. RPBE's error is mostly that of NH₃ and two alkanes, which it binds too weakly or not at all. In rev-vdW-DF2, 7 differences between them of over 0.2 eV (0.61 on average) were 25% off, and 100% had the right sign. So rev-vdW-DF2 missed our pass mark (0.2 eV and 25%, with differences under 50% off and 85% right in sign). Trends between faces are barely tested. No measured case had a halogen, a precursor or a large ligand, or was on Mo or a compound."], "this_network": {"fragments": 92, "steps": {"with a saddle": 161, "with no saddle on their lowest proposed path": 4, "with an estimated top": 5, "left out for want of a value": 1}, "layers": 12, "left_out": ["CH3OH* → CH3* + OH*"]}, "how_steps_are_given": "Each functional's list is the reaction energy and the barrier (electronic, in eV), and log10 of the rate constant per second at 200, 300 and 400 °C. All are for the bare face, and count from reactants that lie apart, so crowding changes them. A rate is the constant times each reactant's coverage, and a landing's is for one site at its dose's pressure. The bonds and the prefactor are rev-vdW-DF2's, and the prefactor goes with the electronic barrier at 300 °C. The lists of fastest steps rank only scissions, chosen transfers and desorption, and not additions or most other reverse steps, which may be faster.", "cycle": {"simulation": "rev-vdW-DF2's at 325 °C", "outcome": "self-limited growth", "its last cycle's balance for each Pt atom, to two figures, without traces but with side reactions, which an endless supply of gas can make huge": "Pt(CH3)3Cp(g) + 8.9 O2(g) → Pt(s) + 7.5 CO2(g) + 0.13 CO(g) + 3.7 H2(g) + 0.25 CH4(g) + 2.7 H2O(g)", "route": "One closed route along that cycle's net flows, for one unit of Pt. Others run beside it, so its net reaction needn't be the balance.", "net": {"reaction": "Pt(CH3)3Cp(g) + 73/8 O2(g) → Pt(s) + 8 CO2(g) + 19/4 H2(g) + 9/4 H2O(g)", "electronic energy, and free energy at 200, 300 and 400 °C with each gas at 1 bar, in eV": {"rev-vdW-DF2": [-37.74, -40.69, -41.19, -41.7], "r²SCAN+rVV10": [-37.01, -39.96, -40.46, -40.97], "optB88-vdW": [-37.85, -40.8, -41.3, -41.82], "RPBE": [-37.02, -39.97, -40.47, -40.98]}, "agreement": "The functionals agree on the sign at 300 °C, where they differ by up to 0.84 eV, or 2% of its mean size.", "by_other_methods": {"about": "Enthalpy at 298 K, partly from measurement. The gases and the solid's free atoms are in each method, in Gaussians, with rev-vdW-DF2's vibrations. The atoms condense by their elements' measured enthalpies of sublimation (CRC Handbook, 2000), and a compound forms from its elements in rev-vdW-DF2. It has no spin–orbit coupling, whose lowering of a heavy atom would put deposition further downhill. No rate or simulation uses it. Against the tabulated enthalpies of 12 reductions of gaseous halides and oxides by H₂, the mean absolute error was 0.46 eV (20% of the mean size) in ωB97M-V, 0.55 (23%) in ωB97M(2) and 0.35 (15%) in CCSD(T). So ωB97M-V missed our pass mark (0.5 eV and 15%). On the 26 reactions by which the slabs' methods were checked, the mean absolute error was 0.72 eV (21% of the mean size) in ωB97M-V, 0.85 (25%) in ωB97M(2) and 0.32 (9.4%) in CCSD(T). On the 3 that burn ligands, the mean absolute error was 1.68 eV (2.7% of the mean size) in ωB97M-V, 1.68 (2.7%) in ωB97M(2) and 0.32 (2.1%) in CCSD(T) (on the 1 that gave a value). No scored case had Rh or Ir.", "enthalpy_at_25_°C_eV": {"CCSD(T)": -40.38, "ωB97M-V": -39.97, "ωB97M(2)": -39.74}}}, "doses": [{"dose": "Pt(CH3)3Cp", "sum": "Pt(CH3)3Cp(g) → Pt(s) + CCHCHCHC* + 3/4 CCHCHC* + 19/4 H2(g)", "steps": [{"step": "Pt(CH3)3Cp(g) → Pt(CH3)3(Cp)*", "rev-vdW-DF2": [-1.28, 0.0, 3.7, 3.6, 3.6], "r²SCAN+rVV10": [-1.66, 0.0, 3.7, 3.6, 3.6], "optB88-vdW": [-1.28, 0.0, 3.7, 3.6, 3.6], "RPBE": [0.25, 0.25, -4.5, -3.9, -3.4]}, {"step": "Pt(CH3)3(Cp)* → Pt(cyclo[CCHCHCHCH])(CH3)3* + H*", "rev-vdW-DF2": [-1.62, 0.56, 8.0, 8.9, 9.5], "r²SCAN+rVV10": [-1.93, 0.63, 7.3, 8.3, 9.0], "optB88-vdW": [-1.46, 0.52, 8.5, 9.3, 9.8], "RPBE": [-0.66, 0.57, 8.0, 8.8, 9.4], "bonds_at_the_saddle": "C–H 1.51 Å", "log10_prefactor": 13.8}, {"step": "Pt(cyclo[CCHCHCHCH])(CH3)3* → Pt(CH3)3* + cyclo[CCHCHCHCH]*", "rev-vdW-DF2": [-0.04, 0.33, 9.7, 10.3, 10.8], "r²SCAN+rVV10": [-0.11, 0.39, 9.1, 9.8, 10.4], "optB88-vdW": [-0.04, 0.21, 11.0, 11.4, 11.7], "RPBE": [-0.24, 0.08, 12.4, 12.5, 12.7], "bonds_at_the_saddle": "Pt–C 2.79 Å", "log10_prefactor": 13.3}, {"step": "cyclo[CCHCHCHCH]* → CHCHCHCHC*", "rev-vdW-DF2": [-0.52, 1.26, 0.5, 2.8, 4.4], "r²SCAN+rVV10": [-0.66, 1.33, -0.3, 2.1, 3.8], "optB88-vdW": [-0.46, 1.23, 0.7, 3.0, 4.5], "RPBE": [-0.45, 1.21, 1.0, 3.2, 4.7], "bonds_at_the_saddle": "C–C 2.04 Å", "log10_prefactor": 13.8}, {"step": "Pt(CH3)3* → Pt(CH3)2* + CH3*", "rev-vdW-DF2": [-0.18, 0.66, 6.1, 7.2, 8.0], "r²SCAN+rVV10": [-0.26, 0.62, 6.6, 7.6, 8.3], "optB88-vdW": [-0.16, 0.71, 5.6, 6.8, 7.7], "RPBE": [-0.17, 0.88, 3.8, 5.3, 6.4], "bonds_at_the_saddle": "Pt–C 2.17 Å", "log10_prefactor": 13.0}, {"step": "CHCHCHCHC* → CCHCHCHC* + H*", "rev-vdW-DF2": [-0.16, 0.6, 8.5, 9.4, 10.1], "r²SCAN+rVV10": [-0.11, 0.57, 8.8, 9.7, 10.3], "optB88-vdW": [-0.2, 0.63, 8.1, 9.1, 9.9], "RPBE": [-0.37, 0.58, 8.7, 9.6, 10.2], "bonds_at_the_saddle": "C–H 1.43 Å", "log10_prefactor": 14.7}, {"step": "Pt(CH3)2* → Pt(CH3)* + CH3*", "note": "Its lowest proposed path had no saddle. Any further barrier is the height of a pose on that path over the lowest one.", "rev-vdW-DF2": [-0.04, 0.41, 8.5, 9.1, 9.6], "r²SCAN+rVV10": [-0.14, 0.34, 9.2, 9.8, 10.2], "optB88-vdW": [-0.01, 0.45, 8.0, 8.8, 9.3], "RPBE": [0.06, 0.61, 6.4, 7.4, 8.2], "log10_prefactor": 12.8}, {"step": "Pt(CH3)* → Pt* + CH3*", "note": "Its lowest proposed path had no saddle. Any further barrier is the height of a pose on that path over the lowest one.", "rev-vdW-DF2": [0.22, 5.6, 6.7, 7.5], "r²SCAN+rVV10": [0.2, 5.6, 6.8, 7.6], "optB88-vdW": [0.18, 5.6, 6.8, 7.5], "RPBE": [0.38, 0.86, 3.3, 4.8, 5.9], "log10_prefactor": 12.4}, {"step": "CH3* → CH2* + H*", "times": "3", "rev-vdW-DF2": [0.09, 0.7, 5.6, 6.7, 7.5], "r²SCAN+rVV10": [-0.02, 0.63, 6.4, 7.3, 8.0], "optB88-vdW": [0.22, 0.83, 4.2, 5.6, 6.5], "RPBE": [0.28, 0.88, 3.7, 5.2, 6.2], "bonds_at_the_saddle": "C–H 1.54 Å", "log10_prefactor": 12.9}, {"step": "CH2* → CH* + H*", "times": "3", "rev-vdW-DF2": [-0.62, 0.18, 12.1, 12.3, 12.4], "r²SCAN+rVV10": [-0.77, 0.08, 13.0, 13.1, 13.1], "optB88-vdW": [-0.5, 0.28, 11.0, 11.3, 11.6], "RPBE": [-0.52, 0.27, 11.2, 11.5, 11.7], "bonds_at_the_saddle": "C–H 1.35 Å", "log10_prefactor": 13.9}, {"step": "CH* → C* + H*", "times": "3/2", "rev-vdW-DF2": [0.46, 1.2, 1.6, 3.6, 5.1], "r²SCAN+rVV10": [0.29, 1.1, 2.6, 4.5, 5.8], "optB88-vdW": [0.55, 1.3, 0.5, 2.8, 4.4], "RPBE": [0.61, 1.36, -0.1, 2.2, 3.9], "bonds_at_the_saddle": "C–H 1.54 Å", "log10_prefactor": 14.2}, {"step": "2 CH* → C2H2*", "times": "3/4", "note": "Its lowest proposed path had no saddle. Any further barrier is the height of a pose on that path over the lowest one.", "rev-vdW-DF2": [0.65, 1.58, -3.9, -0.9, 1.2], "r²SCAN+rVV10": [0.79, 1.68, -5.0, -1.8, 0.4], "optB88-vdW": [0.61, 1.58, -3.9, -0.9, 1.2], "RPBE": [0.66, 1.61, -4.2, -1.2, 0.9], "log10_prefactor": 13.0}, {"step": "C2H2* + C* → CHCHC*", "times": "3/4", "rev-vdW-DF2": [0.11, 1.41, -1.6, 1.0, 2.8], "r²SCAN+rVV10": [0.22, 1.59, -3.5, -0.6, 1.5], "optB88-vdW": [0.08, 1.36, -1.1, 1.4, 3.2], "RPBE": [0.05, 1.35, -0.9, 1.5, 3.3], "bonds_at_the_saddle": "C–C 2.11 Å", "log10_prefactor": 13.4}, {"step": "CHCHC* + C* → CCHCHC*", "times": "3/4", "rev-vdW-DF2": [-0.48, 1.35, -1.1, 1.4, 3.2], "r²SCAN+rVV10": [-0.31, 1.56, -3.3, -0.5, 1.5], "optB88-vdW": [-0.5, 1.33, -0.9, 1.5, 3.3], "RPBE": [-0.54, 1.31, -0.7, 1.7, 3.4], "bonds_at_the_saddle": "C–C 2.19 Å", "log10_prefactor": 13.3}, {"step": "2 H* → H2*, with no saddle by assumption", "times": "19/4", "note": "Many starts of H2* fell apart as they relaxed on the learned potential PET-MAD, so the simulation lets it split and rejoin with no saddle, beside any path that has one. DFT didn't test that.", "reaction_energy_eV": {"rev-vdW-DF2": 0.86, "r²SCAN+rVV10": 1.13, "optB88-vdW": 0.69, "RPBE": 0.65}}, {"step": "H2* → H2(g)", "times": "19/4", "rev-vdW-DF2": [0.06, 0.06, 11.6, 11.6, 11.5], "r²SCAN+rVV10": [0.08, 0.08, 11.4, 11.4, 11.3], "optB88-vdW": [0.07, 0.07, 11.5, 11.5, 11.4], "RPBE": [-0.04, 0.0, 12.7, 12.4, 12.3], "log10_prefactor": 12.1}, {"step": "Pt* → Pt(s)", "reaction_energy_eV": {"rev-vdW-DF2": -1.16, "r²SCAN+rVV10": -1.13, "optB88-vdW": -1.11, "RPBE": -1.03}}]}, {"dose": "O2", "sum": "CCHCHCHC* + 3/4 CCHCHC* + 73/8 O2(g) → 8 CO2(g) + 9/4 H2O(g)", "steps": [{"step": "O2(g) → O2*", "times": "73/8", "rev-vdW-DF2": [-0.86, 0.0, 5.2, 5.1, 5.1], "r²SCAN+rVV10": [-0.94, 0.0, 5.2, 5.1, 5.1], "optB88-vdW": [-0.85, 0.0, 5.2, 5.1, 5.1], "RPBE": [-0.02, 0.0, 1.0, 1.2, 1.3]}, {"step": "O2* → 2 O*", "times": "73/8", "rev-vdW-DF2": [-1.83, 0.33, 9.8, 10.4, 10.8], "r²SCAN+rVV10": [-2.08, 0.36, 9.6, 10.2, 10.7], "optB88-vdW": [-1.83, 0.32, 9.9, 10.5, 10.9], "RPBE": [-1.62, 0.35, 9.6, 10.3, 10.7], "bonds_at_the_saddle": "O–O 2.05 Å", "log10_prefactor": 13.4}, {"step": "CCHCHCHC* + O* → CCHCHCHCO*", "rev-vdW-DF2": [-0.6, 1.66, -4.6, -1.5, 0.7], "r²SCAN+rVV10": [-0.52, 1.86, -6.7, -3.3, -0.8], "optB88-vdW": [-0.57, 1.63, -4.3, -1.3, 0.9], "RPBE": [-0.7, 1.58, -3.7, -0.8, 1.3], "bonds_at_the_saddle": "C–O 1.90 Å", "log10_prefactor": 13.1}, {"step": "CCHCHCHCO* → CHCHCHC* + CO*", "rev-vdW-DF2": [-0.48, 0.55, 8.4, 9.4, 10.1], "r²SCAN+rVV10": [-0.53, 0.68, 7.1, 8.3, 9.2], "optB88-vdW": [-0.52, 0.42, 9.8, 10.6, 11.1], "RPBE": [-0.6, 0.33, 10.8, 11.4, 11.8], "bonds_at_the_saddle": "C–C 2.06 Å", "log10_prefactor": 14.3}, {"step": "CHCHCHC* → CCHCHC* + H*", "rev-vdW-DF2": [-0.17, 0.46, 9.1, 9.7, 10.2], "r²SCAN+rVV10": [-0.39, 0.29, 10.9, 11.2, 11.5], "optB88-vdW": [0.06, 0.71, 6.5, 7.6, 8.4], "RPBE": [0.11, 0.77, 5.8, 7.1, 7.9], "bonds_at_the_saddle": "C–H 1.51 Å", "log10_prefactor": 13.8}, {"step": "CCHCHC* + O* → CCHCHCO*", "times": "7/4", "rev-vdW-DF2": [-0.78, 1.65, -3.8, -0.8, 1.4], "r²SCAN+rVV10": [-0.42, 2.03, -7.9, -4.1, -1.5], "optB88-vdW": [-1.03, 1.51, -2.3, 0.4, 2.4], "RPBE": [-1.4, 1.39, -1.1, 1.5, 3.3], "bonds_at_the_saddle": "C–O 1.97 Å", "log10_prefactor": 13.7}, {"step": "CCHCHCO* → CHCHC* + CO*", "times": "7/4", "rev-vdW-DF2": [-0.48, 0.82, 4.9, 6.4, 7.4], "r²SCAN+rVV10": [-0.74, 0.72, 6.0, 7.2, 8.1], "optB88-vdW": [-0.28, 0.94, 3.6, 5.3, 6.4], "RPBE": [-0.19, 1.04, 2.6, 4.4, 5.7], "bonds_at_the_saddle": "C–C 2.10 Å", "log10_prefactor": 13.6}, {"step": "CHCHC* + O* → CCHCHO*", "times": "7/4", "rev-vdW-DF2": [-0.84, 1.17, 0.9, 3.1, 4.6], "r²SCAN+rVV10": [-0.65, 1.36, -1.1, 1.4, 3.1], "optB88-vdW": [-0.93, 1.13, 1.3, 3.4, 4.8], "RPBE": [-1.1, 1.12, 1.4, 3.5, 4.9], "bonds_at_the_saddle": "C–O 2.51 Å", "log10_prefactor": 13.3}, {"step": "CCHCHO* → CCHCO* + H*", "times": "7/4", "rev-vdW-DF2": [-0.35, 0.56, 8.8, 9.7, 10.3], "r²SCAN+rVV10": [-0.41, 0.59, 8.6, 9.4, 10.1], "optB88-vdW": [-0.26, 8.0, 9.0, 9.7], "RPBE": [-0.38, 0.51, 9.4, 10.2, 10.7], "bonds_at_the_saddle": "C–H 1.50 Å", "log10_prefactor": 14.6}, {"step": "CCHCO* + O* → CCHC(O)O*", "times": "7/4", "rev-vdW-DF2": [-0.3, 0.98, 2.6, 4.4, 5.7], "r²SCAN+rVV10": [-0.18, 1.05, 1.8, 3.8, 5.2], "optB88-vdW": [-0.34, 1.01, 2.3, 4.2, 5.5], "RPBE": [-0.54, 1.08, 1.5, 3.5, 4.9], "bonds_at_the_saddle": "C–O 1.88 Å", "log10_prefactor": 13.0}, {"step": "CCHC(O)O* → CO2* + CHC*", "times": "7/4", "rev-vdW-DF2": [0.2, 1.03, 4.0, 5.9, 7.2], "r²SCAN+rVV10": [0.21, 1.1, 3.3, 5.3, 6.7], "optB88-vdW": [0.19, 0.98, 4.6, 6.3, 7.6], "RPBE": [-0.09, 0.94, 5.0, 6.7, 7.9], "bonds_at_the_saddle": "C–C 2.16 Å", "log10_prefactor": 15.0}, {"step": "CHC* → CH* + C*", "times": "7/4", "rev-vdW-DF2": [-0.85, 0.67, 5.3, 6.5, 7.4], "r²SCAN+rVV10": [-1.0, 0.57, 6.3, 7.4, 8.1], "optB88-vdW": [-0.84, 0.76, 4.4, 5.8, 6.7], "RPBE": [-0.84, 0.81, 3.9, 5.3, 6.4], "bonds_at_the_saddle": "C–C 1.52 Å", "log10_prefactor": 12.4}, {"step": "CH* → C* + H*", "times": "7/4", "values": "as above"}, {"step": "CO2* → CO2(g)", "times": "8", "rev-vdW-DF2": [0.17, 0.17, 12.3, 12.5, 12.6], "r²SCAN+rVV10": [0.26, 0.26, 11.4, 11.7, 11.9], "optB88-vdW": [0.23, 0.23, 11.7, 12.0, 12.2], "RPBE": [-0.1, 0.0, 13.0, 13.1, 13.1], "log10_prefactor": 14.0}, {"step": "CO* + O* → CO2*", "times": "25/4", "rev-vdW-DF2": [-0.09, 1.02, 2.1, 4.0, 5.4], "r²SCAN+rVV10": [0.17, 1.14, 0.8, 3.0, 4.5], "optB88-vdW": [-0.21, 0.98, 2.5, 4.4, 5.7], "RPBE": [-0.72, 0.95, 2.9, 4.7, 6.0], "bonds_at_the_saddle": "O–C 1.96 Å", "log10_prefactor": 13.0}, {"step": "H* + O* → OH*", "times": "8", "rev-vdW-DF2": [0.03, 1.01, 2.4, 4.3, 5.7], "r²SCAN+rVV10": [0.15, 1.2, 0.3, 2.6, 4.2], "optB88-vdW": [-0.04, 0.97, 2.8, 4.7, 6.0], "RPBE": [-0.11, 0.94, 3.2, 5.0, 6.2], "bonds_at_the_saddle": "O–H 1.64 Å", "log10_prefactor": 13.2}, {"step": "OH* + C* → COH*", "times": "7/2", "rev-vdW-DF2": [-1.29, 0.71, 5.7, 7.0, 7.9], "r²SCAN+rVV10": [-1.1, 0.84, 4.3, 5.8, 6.9], "optB88-vdW": [-1.31, 0.71, 5.7, 7.0, 8.0], "RPBE": [-1.55, 0.61, 6.8, 7.9, 8.7], "bonds_at_the_saddle": "C–O 2.21 Å", "log10_prefactor": 13.3}, {"step": "COH* → CO* + H*", "times": "7/2", "rev-vdW-DF2": [-0.48, 0.95, 4.2, 5.7, 6.8], "r²SCAN+rVV10": [-0.52, 1.0, 3.7, 5.3, 6.4], "optB88-vdW": [-0.47, 0.98, 3.9, 5.5, 6.6], "RPBE": [-0.48, 1.01, 3.6, 5.2, 6.4], "bonds_at_the_saddle": "O–H 1.31 Å", "log10_prefactor": 14.1}, {"step": "2 OH* → H2O* + O*", "times": "9/4", "rev-vdW-DF2": [-0.62, 0.0, 13.0, 13.1, 13.1], "r²SCAN+rVV10": [-0.6, 0.0, 13.0, 13.1, 13.1], "optB88-vdW": [-0.62, 0.0, 13.0, 13.1, 13.1], "RPBE": [-0.71, 0.0, 13.0, 13.1, 13.1], "bonds_at_the_saddle": "O–H 1.18 Å, H–O 1.24 Å", "log10_prefactor": 13.1}, {"step": "H2O* → H2O(g)", "times": "9/4", "rev-vdW-DF2": [0.4, 0.4, 11.0, 11.5, 11.9], "r²SCAN+rVV10": [0.54, 0.54, 9.5, 10.3, 10.8], "optB88-vdW": [0.41, 0.41, 10.9, 11.5, 11.8], "RPBE": [-0.01, 0.0, 13.0, 13.1, 13.1], "log10_prefactor": 15.1}]}]}, "competing_reactions": {"fastest_steps_of_each_reactant_and_ligand": {"Pt(CH3)3(Cp)*": [{"step": "Pt(CH3)3(Cp)* + O* → Pt(CH3)3* + cyclo[CH(O)CHCHCHCH]*", "note": "Its top isn't a converged saddle, but is held where a learned potential's was.", "rev-vdW-DF2": [-2.23, 0.58, 8.0, 9.0, 9.8], "r²SCAN+rVV10": [-2.37, 0.65, 7.2, 8.4, 9.2], "optB88-vdW": [-2.21, 0.54, 8.3, 9.3, 10.0], "RPBE": [-1.72, 0.59, 7.9, 8.9, 9.7], "log10_prefactor": 14.1}, {"step": "Pt(CH3)3(Cp)* → Pt(cyclo[CCHCHCHCH])(CH3)3* + H*", "values": "as above"}, {"step": "Pt(CH3)3(Cp)* → Pt(CH3)3* + (Cp)*", "note": "Its top isn't a converged saddle, but is held where a learned potential's was.", "rev-vdW-DF2": [-2.43, 0.56, 7.5, 8.5, 9.1], "r²SCAN+rVV10": [-2.7, 0.49, 8.2, 9.1, 9.6], "optB88-vdW": [-2.38, 0.6, 7.0, 8.1, 8.8], "RPBE": [-1.78, 0.92, 3.7, 5.3, 6.4], "log10_prefactor": 13.4}, {"step": "Pt(CH3)3(Cp)* → Pt(CH3)3Cp(g)", "rev-vdW-DF2": [1.28, 1.28, 4.8, 7.1, 8.7], "r²SCAN+rVV10": [1.66, 1.66, 0.8, 3.8, 5.8], "optB88-vdW": [1.28, 1.28, 4.8, 7.1, 8.7], "RPBE": [-0.25, 0.0, 13.0, 13.1, 13.1], "log10_prefactor": 18.4}], "O2*": [{"step": "O2* → 2 O*", "values": "as above"}, {"step": "O2* → O2(g)", "rev-vdW-DF2": [0.86, 0.86, 8.1, 9.6, 10.6], "r²SCAN+rVV10": [0.94, 0.94, 7.3, 8.9, 10.1], "optB88-vdW": [0.85, 0.85, 8.3, 9.8, 10.8], "RPBE": [0.02, 0.02, 13.0, 13.1, 13.1], "log10_prefactor": 17.2}], "CH3*": [{"step": "CH3* → CH2* + H*", "values": "as above"}, {"step": "CH3* + O* → CH2* + OH*", "rev-vdW-DF2": [0.12, 1.46, -2.0, 0.5, 2.2], "r²SCAN+rVV10": [0.13, 1.6, -3.4, -0.7, 1.2], "optB88-vdW": [0.19, 1.54, -2.8, -0.2, 1.6], "RPBE": [0.17, 1.55, -2.8, -0.2, 1.6], "bonds_at_the_saddle": "C–H 1.36 Å, H–O 1.22 Å", "log10_prefactor": 13.3}, {"step": "CH3* → CH3(g)", "rev-vdW-DF2": [2.28, 2.28, -7.2, -3.2, -0.5], "r²SCAN+rVV10": [2.24, 2.24, -6.8, -2.9, -0.2], "optB88-vdW": [2.25, 2.25, -6.9, -3.0, -0.3], "RPBE": [1.75, 1.75, -1.6, 1.4, 3.5], "log10_prefactor": 16.8}], "(Cp)*": [{"step": "(Cp)* → cyclo[CCHCHCHCH]* + H*", "rev-vdW-DF2": [0.78, 1.35, 0.6, 2.9, 4.5], "r²SCAN+rVV10": [0.66, 1.3, 1.1, 3.3, 4.9], "optB88-vdW": [0.89, 1.45, -0.5, 2.0, 3.7], "RPBE": [0.88, 1.46, -0.6, 1.9, 3.7], "bonds_at_the_saddle": "C–H 1.68 Å", "log10_prefactor": 14.7}, {"step": "(Cp)* → CHCHCHCHCH*", "rev-vdW-DF2": [0.36, 1.44, -1.4, 1.2, 3.0], "r²SCAN+rVV10": [0.25, 1.44, -1.5, 1.1, 3.0], "optB88-vdW": [0.42, 1.52, -2.2, 0.5, 2.4], "RPBE": [0.45, 1.54, -2.5, 0.3, 2.2], "bonds_at_the_saddle": "C–C 2.06 Å", "log10_prefactor": 13.8}, {"step": "(Cp)* + O* → cyclo[CCHCHCHCH]* + OH*", "rev-vdW-DF2": [0.8, 1.66, -3.0, -0.1, 2.0], "r²SCAN+rVV10": [0.8, 1.81, -4.5, -1.4, 0.8], "optB88-vdW": [0.85, 1.7, -3.3, -0.4, 1.7], "RPBE": [0.78, 1.68, -3.1, -0.2, 1.9], "bonds_at_the_saddle": "C–H 1.47 Å, H–O 1.24 Å", "log10_prefactor": 14.6}]}, "the_precursor_alone": {"about": "One dose and purge of the precursor on the clean face at 400 °C, in rev-vdW-DF2's simulation.", "gases_given_off_less_taken_up_per_nm2": {"H2(g)": 9.4, "Pt(CH3)3Cp(g)": -2.0, "CH4(g)": 0.28}, "left_on_each_nm2": {"CCHCHC*": 3.2, "CCHCHCHC*": 0.57, "C*": 0.14}, "one_of_its_routes": "Pt(CH3)3Cp(g) → Pt(s) + CCHCHCHC* + 3/4 CCHCHC* + 19/4 H2(g)", "steps": [{"step": "Pt(CH3)3Cp(g) → Pt(CH3)3(Cp)*", "values": "as above"}, {"step": "Pt(CH3)3(Cp)* → Pt(cyclo[CCHCHCHCH])(CH3)3* + H*", "values": "as above"}, {"step": "Pt(cyclo[CCHCHCHCH])(CH3)3* → Pt(CH3)3* + cyclo[CCHCHCHCH]*", "values": "as above"}, {"step": "cyclo[CCHCHCHCH]* → CHCHCHCHC*", "values": "as above"}, {"step": "Pt(CH3)3* → Pt(CH3)2* + CH3*", "values": "as above"}, {"step": "CHCHCHCHC* → CCHCHCHC* + H*", "values": "as above"}, {"step": "Pt(CH3)2* → Pt(CH3)* + CH3*", "values": "as above"}, {"step": "Pt(CH3)* → Pt* + CH3*", "values": "as above"}, {"step": "CH3* → CH2* + H*", "times": "3", "values": "as above"}, {"step": "CH2* → CH* + H*", "times": "3", "values": "as above"}, {"step": "CH* → C* + H*", "times": "9/4", "values": "as above"}, {"step": "CH* + C* → CHC*", "times": "3/4", "rev-vdW-DF2": [0.85, 1.52, -3.2, -0.4, 1.6], "r²SCAN+rVV10": [1.0, 1.57, -3.8, -0.9, 1.2], "optB88-vdW": [0.84, 1.59, -4.0, -1.1, 1.0], "RPBE": [0.84, 1.65, -4.6, -1.5, 0.6], "bonds_at_the_saddle": "C–C 1.52 Å", "log10_prefactor": 13.0}, {"step": "CHC* + H* → C2H2*", "times": "3/4", "rev-vdW-DF2": [-0.66, 5.6, 6.9, 7.7], "r²SCAN+rVV10": [-0.5, 0.74, 4.6, 6.0, 7.0], "optB88-vdW": [-0.78, 0.61, 5.9, 7.1, 8.0], "RPBE": [-0.79, 0.6, 6.1, 7.2, 8.0], "bonds_at_the_saddle": "C–H 1.58 Å", "log10_prefactor": 12.5}, {"step": "C2H2* + C* → CHCHC*", "times": "3/4", "values": "as above"}, {"step": "CHCHC* + C* → CCHCHC*", "times": "3/4", "values": "as above"}, {"step": "2 H* → H2*, with no saddle by assumption", "times": "19/4", "values": "as above"}, {"step": "H2* → H2(g)", "times": "19/4", "values": "as above"}, {"step": "Pt* → Pt(s)", "values": "as above"}]}, "by_thermodynamics": {"about": "Each reactant's most favourable overall reaction by itself or with the film, whatever its rate, among the calculated solids and this network's gases, by rev-vdW-DF2's free energy at 300 °C.", "Pt(CH3)3Cp": {"reaction": "Pt(CH3)3Cp(g) → Pt(s) + 9/2 C(s) + 7/2 CH4(g)", "electronic energy, and free energy at 200, 300 and 400 °C with each gas at 1 bar, in eV": {"rev-vdW-DF2": [-4.91, -6.23, -6.48, -6.71], "r²SCAN+rVV10": [-5.05, -6.37, -6.62, -6.85], "optB88-vdW": [-4.97, -6.28, -6.53, -6.77], "RPBE": [-4.32, -5.64, -5.89, -6.12]}, "agreement": "The functionals agree on the sign at 300 °C, where they differ by up to 0.73 eV, or 11% of its mean size."}, "O2": {"reaction": "3/2 Pt(s) + O2(g) → 1/2 Pt3O4(s)", "electronic energy, and free energy at 200, 300 and 400 °C with each gas at 1 bar, in eV": {"rev-vdW-DF2": [-1.89, -0.94, -0.76, -0.57], "r²SCAN+rVV10": [-2.03, -1.09, -0.9, -0.72], "optB88-vdW": [-2.13, -1.19, -1.0, -0.82], "RPBE": [-1.02, -0.08, 0.11, 0.29]}, "agreement": "The functionals disagree on the sign at 300 °C, where they differ by up to 1.11 eV, or 160% of its mean size."}}, "decomposition_in_the_gas": {"method": "Single points in Gaussian bases in our DFT code, on PBE0-D3(BJ) structures, for the single steps that a search with the learned potential OrbMol-v2 found likeliest. Saddles have transition-state theory's rates, and bonds that break without one a ceiling, from rejoining at every collision. The rates are for 10 Pa of the vapour in 100 Pa of N2, and are forward ones alone, so less is lost where the products rejoin. Surfaces, chains and routes of several steps aren't counted, and can be far faster. Against 5 measured rates of silanes' and aluminium alkyls' eliminations at high pressure, the rates were off by a mean factor of 18.1 in ωB97M-V, 19.8 in PBE0-D3(BJ) and 86.0 in r²SCAN-D4. As free-energy barriers, in ωB97M-V, 8 differences between them of over 0.2 eV (0.68 on average) were 29% off, and 100% had the right sign. So ωB97M-V missed our pass mark (tenfold, with differences under 50% off and 85% right in sign). No transition metal's rate was checked, nor the slowing at low pressure. These rates aren't in the simulation.", "Pt(CH3)3Cp": {"fastest_at_400_°C": "Pt(CH3)3Cp → Pt(CH3)2Cp + CH3", "doubts": ["The total lacks Pt(CH3)3Cp → Pt(cyclo[CCHCHCHCH])(CH3)2 + CH4, which has no rate but may be faster."], "log10 of a ceiling on the calculated channels' forward rate per second at 200, 300 and 400 °C": {"ωB97M-V": [-4.9, -0.8, 2.1], "PBE0-D3(BJ)": [-4.5, -0.5, 2.4], "r²SCAN-D4": [-3.4, 0.5, 3.2], "ωB97M(2)": [-6.5, -2.1, 1.0], "CCSD(T)": [-6.0, -1.7, 1.3]}}, "O2": {"fastest_at_400_°C": "O2 → 2 O", "log10 of a ceiling on the calculated channels' forward rate per second at 200, 300 and 400 °C": {"ωB97M-V": [-48.3, -38.7, -32.0], "PBE0-D3(BJ)": [-49.1, -39.4, -32.5], "r²SCAN-D4": [-51.4, -41.2, -34.1], "ωB97M(2)": [-47.9, -38.4, -31.7], "CCSD(T)": [-45.8, -36.6, -30.2]}}}}, "simulated_growth": {"about": "Simulated every 25 °C. Growth is the metal's atoms a nm² in the last cycle, and counts from 0.15. It's unlimited, as in chemical vapour deposition, if it's over 30 or if a dose of the precursor by itself still deposits over a quarter as much after 200 to 1,900 s of it, on the shared steps, which lack any traps or routes that this cycle's add. That deposit may then still be changing, by tenfold or more. What one reactant deposits otherwise is named at about that share, and etching is a net loss of the metal. Such rates assume an endless supply of gas. Self-limited growth needn't be saturated, since the cycle may clear the residues that stop a reactant by itself. A window is where growth is self-limited, the metal's share of the deposit is within 9 at.% of the film's, the precursor doesn't go on depositing with its residues, and no foreign solid is named. One is named only if it's favoured at the end of every dose (in unlimited growth, of the precursor's), among the elements and the incomplete set of compounds, nearly all binary, that were calculated. The face also has to hold over one atom a nm² of each of its foreign elements, even if only in whole ligands, so a solid may be favoured within a window too. Of several, the one that gains most for each of its atoms is named, though another may be more stable. All four functionals put every checked deposition from a halide, a carbonyl or RuO4 too far uphill, by about half of its enthalpy's mean size, so a lack of growth, or etching, may be false even where they agree.", "doubt": "As the precursor lands, a ligand already lets go of much of its hold on the metal, so its binding includes that, and its first barriers aren't those of the whole molecule. Whether a search finds such a form is partly chance, and can make similar precursors' binding differ by over 2 eV. The precursor's carbon has no sink in the model's main runs, so any that stays shuts the face, and limits the growth by assumption. A lack of deposition by the precursor alone, or a window's upper end, is therefore no sign that it's stable. In the other limit, if its carbon can also become graphite with no barrier, which may be too easy, the precursor alone first goes on depositing at 425 °C in rev-vdW-DF2. Only bare C atoms and chains become graphite, so any other fragments can jam the face, and delay that by over 100 K. PtO2 leaves as fast as its vapour pressure in the model allows at 450 to 500 °C in optB88-vdW. That rate is an upper bound, and the pressure can be several powers of ten off, so any etching, onset or end of growth there is unsure. Up to 400 °C the film is etched as PtO2 in only some functionals (300 to 400 °C in RPBE), so that may be their error. At 300 °C that gas's vapour pressure is about 1e-11 Pa in rev-vdW-DF2, 1e-18 Pa in r²SCAN+rVV10, 1e-12 Pa in optB88-vdW and 1e2 Pa in RPBE.", "rev-vdW-DF2": {"outcomes": {"50 to 125 °C": "no growth of Pt, with solid C favoured", "150 to 200 °C": "self-limited growth, with solid C favoured", "225 to 600 °C": "self-limited growth", "625 °C": "no growth of Pt", "650 °C": "etching"}, "°C": [100, 150, 200, 250, 300, 350, 400], "Pt in a cycle": [0.011, 0.3, 1.4, 2.4, 2.5, 2.3, 2.3], "Pt from the precursor alone, with no sink for its carbon": [0.0077, 0.011, 0.0077, 0, 0, 0, 0], "Pt from the precursor alone, if its residues can form solids, and its carbon graphite, with no barrier": [0.017, 0.027, 0.0063, 0, 0, 0.014, 0], "still_changing_in_the_last_cycle": "100 °C", "C left in broken ligands by its first dose": [4.6, 3.4, 5.6, 12, 15, 16, 16], "at_125_°C_where_the_cycles_give_no_growth": {"left_on_each_nm2": {"O*": 6.0, "CCHCHC*": 1.9, "CHCCHCHO*": 1.5, "CH*": 0.36}, "most_limiting_step": "None was confirmed. Making CHCCHCHO* → CCHCHO* + CH* ten times faster both ways raises the growth a few cycles later from 0.066 to 0.13, the most of 47 tried that pile up no residue, but that gain fades. Over the last 20 of 200 more cycles the mean growth is 0.092 with that haste, and 0.066 without. No other step was followed so long."}}, "r²SCAN+rVV10": {"outcomes": {"50 to 225 °C": "no growth of Pt, with solid C favoured", "250 to 325 °C": "self-limited growth, with solid C favoured", "350 to 650 °C": "self-limited growth"}, "°C": [100, 150, 200, 250, 300, 350, 400], "Pt in a cycle": [0.0069, 0, 0.013, 0.23, 1.0, 2.4, 2.4], "Pt from the precursor alone, with no sink for its carbon": [0.013, 0, 0, 0, 0, 0, 0], "Pt from the precursor alone, if its residues can form solids, and its carbon graphite, with no barrier": [0.028, 0.099, 0.014, 0, 0.026, 0.011, 0], "C left in broken ligands by its first dose": [3.9, 4.2, 7.0, 13, 16, 16, 17], "at_225_°C_where_the_cycles_give_no_growth": {"left_on_each_nm2": {"O*": 6.8, "CCHCHC*": 4.4}, "most_limiting_step": "CCHCHC* + O* → CCHCHCO*, in the dose and purge of O2. Its barrier on the bare face is 2.03 eV. Made ten times faster both ways, it raises the growth a few cycles later from 0.056 to 0.24, the most of 42 tried that pile up no residue. Over the last 20 of 200 more cycles the mean growth is 0.24 with that haste, and 0.056 without."}}, "optB88-vdW": {"outcomes": {"50 to 125 °C": "no growth of Pt, with solid C favoured", "150 to 200 °C": "self-limited growth, with solid C favoured", "225 to 525 °C": "self-limited growth", "550 °C": "no growth of Pt", "575 to 650 °C": "etching"}, "°C": [100, 150, 200, 250, 300, 350, 400], "Pt in a cycle": [0.0076, 0.32, 1.9, 2.7, 3.1, 2.6, 2.4], "Pt from the precursor alone, with no sink for its carbon": [0.011, 0, 0, 0, 0, 0, 0.0087], "Pt from the precursor alone, if its residues can form solids, and its carbon graphite, with no barrier": [0.01, 0, 0.0058, 0.02, 0, 0, 0.0066], "still_changing_in_the_last_cycle": "100 °C", "earlier_cycles_that_did_grow_where_the_last_doesn't,_if_ten_or_more": {"125 °C": 12}, "C left in broken ligands by its first dose": [7.6, 4.7, 8.1, 14, 17, 16, 16], "at_125_°C_where_the_cycles_give_no_growth": {"left_on_each_nm2": {"O*": 5.8, "CHCCHCHO*": 3.5, "PtO2*": 0.25, "CH*": 0.084}, "most_limiting_step": "CHCCHCHO* → CCHCHO* + CH*, in the dose and purge of O2. Its barrier on the bare face is 1.13 eV. Made ten times faster both ways, it raises the growth a few cycles later from 0.011 to 0.042, the most of 47 tried that pile up no residue. Over the last 20 of 200 more cycles the mean growth is 0.092 with that haste, and 0.01 without."}}, "RPBE": {"outcomes": {"50 to 275 °C": "no growth of Pt", "300 to 650 °C": "etching"}, "°C": [100, 150, 200, 250, 300, 350, 400], "Pt in a cycle": [0, 0, 0, -0.034, -0.22, -1.0, -3.1], "Pt from the precursor alone, with no sink for its carbon": [0, 0, 0, 0, 0, 0, 0], "Pt from the precursor alone, if its residues can form solids, and its carbon graphite, with no barrier": [0, 0, 0, 0, 0, 0, 0], "C left in broken ligands by its first dose": [0, 0, 0, 0, 0, 0, 0], "at_275_°C_where_the_cycles_give_no_growth": {"left_on_each_nm2": {"O*": 2.4}}}, "rev-vdW-DF2, if every adsorbate crowds every other": {"50 to 150 °C": "no growth of Pt, with solid C favoured", "175 to 200 °C": "self-limited growth, with solid C favoured", "225 °C": "no growth of Pt, with solid Pt3O4 favoured", "250 to 600 °C": "self-limited growth", "625 °C": "no growth of Pt", "650 °C": "etching"}}, "one_simulated_cycle": {"about": "Cycle 3 of rev-vdW-DF2's simulation at 325 °C, on each nm². Only the largest amounts are given.", "doses": [{"dose": "Pt(CH3)3Cp", "gases_given_off_less_taken_up": {"H2(g)": 9.0, "Pt(CH3)3Cp(g)": -2.4, "H2O(g)": 1.9, "CO2(g)": 1.2, "CH4(g)": 0.6, "CO(g)": 0.3, "CpH(g)": 0.057}, "left_after_its_purge": {"CCHCHC*": 2.6, "CCHCHCHC*": 1.1, "CHCHCCH*": 0.12}}, {"dose": "O2", "gases_given_off_less_taken_up": {"O2(g)": -21, "CO2(g)": 17, "H2O(g)": 4.5, "CO(g)": 0.0057}, "left_after_its_purge": {"O*": 4.5}}]}, "simulated_window_up_to_400_°C": {"rev-vdW-DF2": "225 to 400 °C", "r²SCAN+rVV10": "350 to 400 °C", "optB88-vdW": "225 to 400 °C", "RPBE": "none", "agreement": "The functionals disagree on whether there is one.", "rev-vdW-DF2, if every adsorbate crowds every other": "250 to 400 °C", "rev-vdW-DF2, if the steps whose tops weren't found have no barrier": "225 to 400 °C", "what the precursor's own deposition leaves of each window if its carbon can also become graphite with no barrier": {"rev-vdW-DF2": "225 to 400 °C", "r²SCAN+rVV10": "350 to 400 °C", "optB88-vdW": "225 to 400 °C"}, "caveat": "Within rev-vdW-DF2's window, a long dose of the precursor by itself favours solid C. It might go on decomposing on that solid, which the model can't show, so a real window may end far lower.", "solids_within_a_cycle": "At 325 °C rev-vdW-DF2 favours solid C after Pt(CH3)3Cp, by 1.01 eV an atom; and Pt3O4 after O2, by 0.10 eV an atom. The model keeps such atoms on top, for another dose to remove, so a real film may be less pure, or that solid.", "self-limited growth, without the window's other conditions": {"rev-vdW-DF2": "150 to 400 °C", "r²SCAN+rVV10": "250 to 400 °C", "optB88-vdW": "150 to 400 °C", "RPBE": "none"}}}